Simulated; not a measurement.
{"formula": "Li3CuNb4O12", "space_group": "P1", "property": "spin–orbit splittings at the band edges", "method": {"name": "r²SCAN with spin–orbit coupling", "program": "dft", "known_error": "In our tests on 11 semiconductors with no atom heavier than tellurium, r²SCAN's split-off energies were typically 5% under the measured ones (in Carrier and Wei, arXiv:cond-mat/0403409), while its gaps are usually too narrow, and its spin splittings have had only one test against measurement (Sakano et al., arXiv:1205.3005)."}, "notes": ["The bands, and so the gap, were made self-consistent with spin–orbit coupling, with no atom moved.", "Coordinates of k are in the reciprocal axes of the conventional cell.", "The remaining notes are on the crystal's structure and ground state.", "r²SCAN binds monovalent Cu in oxides too weakly against divalent Cu and the metal, by about 0.1 eV for each Cu atom in our test against measurement. So it makes Cu₂O unstable against CuO and Cu, though the real one is stable.", "r²SCAN puts Cu's and Ag's filled d levels too high, so such a compound's gap is typically 0.8 to 1.5 eV too narrow, and can close."], "structure": {"cell": {"a": 5.161, "b": 5.526, "c": 7.56, "alpha": 84.64, "beta": 89.98, "gamma": 89.95}, "sites": [["Li", "1a", 0, 0, 0], ["Li", "1a", -0.0003, 0.9967, 0.4934], ["Li", "1a", 0.4927, 0.5028, 0.9983], ["Cu", "1a", 0.4971, 0.5907, 0.5393], ["Nb", "1a", 0.498, 0.0656, 0.7758], ["Nb", "1a", 0.5, 0.071, 0.2754], ["Nb", "1a", 0.9937, 0.5664, 0.7865], ["Nb", "1a", 0.9946, 0.5594, 0.2798], ["O", "1a", 0.1229, 0.6106, 0.0439], ["O", "1a", 0.1784, 0.9174, 0.7384], ["O", "1a", 0.1824, 0.2822, 0.3588], ["O", "1a", 0.2955, 0.7937, 0.3598], ["O", "1a", 0.3191, 0.415, 0.7451], ["O", "1a", 0.3724, 0.1077, 0.042], ["O", "1a", 0.6259, 0.0988, 0.5434], ["O", "1a", 0.6783, 0.41, 0.2298], ["O", "1a", 0.6928, 0.7889, 0.8652], ["O", "1a", 0.8051, 0.2874, 0.8628], ["O", "1a", 0.8127, 0.9104, 0.2363], ["O", "1a", 0.8803, 0.6114, 0.5441]], "relaxed_in": "r²SCAN", "starting_structure": "a calculated one from the Alexandria database"}, "values": {"r²SCAN_gap_without_the_coupling_eV": 1.43, "r²SCAN_gap_with_the_coupling_eV": 1.36, "valence_top_at": "near k = (−0.44, 0.17, 0.25)", "conduction_bottom_at": "near k = (−0.19, 0.03, 0.02)", "valence_spin_splitting_meV": 59, "conduction_spin_splitting_meV": 50}, "ground_state": {"method": "r²SCAN", "program": "dft", "energy_above_hull_meV_per_atom": 26, "magnetic_order": "none"}, "notes_on_the_results": {"notes": ["Without the coupling, neither edge is a threefold level that lies clear of the other bands, so no split-off energy is given.", "Spins at the valence edge: the band's two branches lie 59 meV apart, with their spins roughly along [0 3 2]. The edge is a valley away from the k-points at which time reversal makes them meet, so it has no linear coefficient. Of such points the band comes nearest to the edge at the zone-boundary point k = (0.5, 0, 0.5), 20 meV lower, near which its branches part by 2αk, with α of 0.14 eV Å roughly along [3 2 −1] and next to nothing across it.", "Spins at the conduction edge: the band's two branches lie 50 meV apart, with their spins roughly along [0 1 −1]. The edge is a valley away from the k-points at which time reversal makes them meet, so it has no linear coefficient. Of such points the band comes nearest to the edge at the zone-boundary point k = (0.5, 0.5, 0), 22 meV higher, near which its branches part by 2αk, with α of 0.08 eV Å roughly along [2 −3 2], 0.05 roughly along [2 0 −1], and next to nothing at right angles to both."]}, "run_times": {"this_property": ["r²SCAN+SOC single point with band energies (20 atoms, 48 k-points, with a search for the band edges over many further k-points): 1.9 min on 16 vCPUs (Intel Xeon)."]}}